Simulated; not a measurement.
{"formula": "TaCo4Al3", "space_group": "I4/mmm", "property": "magnetic moments under pressure", "method": {"name": "r²SCAN, from cells of slightly less and more volume with the shape and atoms relaxed, at 0 K", "program": "dft", "known_error": "In our tests of r²SCAN on three strongly magnetic metals, the net moment's fall with pressure was within 12% of the measured one in two of them, but three times too small in YFe₂, and in 29 crystals whose d ln m/d ln V was 1 or more, another meta-GGA found no magnetic order in half, and typically differed by a factor of two in the rest."}, "notes": ["The values leave out spin–orbit coupling.", "The remaining notes are on the crystal's structure and ground state.", "r²SCAN puts the magnetic metals Cr, Fe and Co too low in energy beside many of their compounds, so one that has been made can seem unstable, most of all where that element is among its competing phases.", "r²SCAN can give a metal moments that are too large, or that the real one lacks, and can choose the wrong order."], "structure": {"cell": {"a": 4.1, "c": 11.61}, "sites": [["Ta", "2a", 0, 0, 0], ["Co", "8g", 0, 0.5, 0.1268], ["Al", "2b", 0, 0, 0.5], ["Al", "4e", 0, 0, 0.2524]], "relaxed_in": "r²SCAN", "starting_structure": "a calculated one from the Alexandria database"}, "values": {"log_moment_slope_with_log_volume": 1.55, "hydrostatic_bulk_modulus_GPa": 197}, "ground_state": {"method": "r²SCAN", "program": "dft", "energy_above_hull_meV_per_atom": 26, "magnetic_order": "ferromagnetic"}, "notes_on_the_results": {"notes": ["With 2% less and more volume (steps of 0.02 in ln V), and the shape and atoms relaxed, in the same magnetic order, the pressure changes by +4.11 and −3.76 GPa, which is a bulk modulus of 197 GPa. Each 1% of volume changes a by 0.34% and c by 0.33%.", "The integral of the spin density's size, which is 0.50 μB per atom, changes by −3.04% when squeezed and by +3.17% when stretched, so d ln m/d ln V is 1.55. The net moment changes by −0.037 and +0.041 μB per formula unit."]}, "run_times": {"this_property": ["r²SCAN relaxation in a fixed cell, 5 runs (8 atoms, 864 k-points, spin-polarised): from 9 s (1 step) to 14 s (3 steps) on 16 vCPUs (AMD EPYC), summing to 59 s."]}}